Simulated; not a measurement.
{"formula": "TiPO4", "space_group": "C2/c", "property": "electric field gradients and quadrupole couplings", "method": {"name": "r²SCAN+U (U = 1.4 eV on Ti)", "program": "dft", "known_error": "In our tests on 74 crystals, none a known magnet or with a U, 83 quadrupole couplings lay typically 10% from the measured ones, but small ones can be far off, and in four salts with nearly degenerate d orbitals Fe's Mössbauer splittings were mostly 1.6 to 3 times too large."}, "notes": ["The gradients are for atoms at rest. Vzz is the tensor's principal value of largest size. A coupling is the size of eQVzz/h, for the isotope's tabulated quadrupole moment Q (Stone, IAEA, INDC(NDS)-0833, 2021). A site's number counts its element's sites in the structure's order.", "The gradients are those of the magnetic state, whose order, uneven filling of the orbitals or slight distortion can give a site a gradient or an asymmetry that the structure's symmetry forbids. Where it makes a site's atoms differ, the largest is given. An NQR line leaves out the hyperfine field of that order, which would split it.", "The remaining notes are on the crystal's structure and ground state.", "The crystal's structure is within 0.1 Å of space group R-3c.", "r²SCAN+U can choose the wrong magnetic order, or give one to a crystal that really has none.", "A U can give moments to a compound with one d electron that really has none, as it does the metal SrVO₃, and VO₂, whose ions really pair.", "With a U, an order of the d orbitals can distort a crystal far more than it really does."], "caution": "The crystal's structure or ground state is in some doubt; see the notes after the results.", "values": {"sites": {"Ti1": {"Vzz_1e21_V_per_m2": 5.44, "asymmetry": 0.6, "Vzz_axis": "at 40° to its shortest bond (to O)", "isotope": "49Ti", "quadrupole_coupling_size_MHz": 32.5, "highest_NQR_line_MHz": 6.69}, "Ti2": {"Vzz_1e21_V_per_m2": -6.29, "asymmetry": 0.08, "Vzz_axis": "at 63° to its shortest bond (to O)", "isotope": "49Ti", "quadrupole_coupling_size_MHz": 37.6, "highest_NQR_line_MHz": 8.04}, "P1": {"Vzz_1e21_V_per_m2": 1.8, "asymmetry": 0.31}, "P2": {"Vzz_1e21_V_per_m2": 1.67, "asymmetry": 0.24}, "O1": {"Vzz_1e21_V_per_m2": 9.52, "asymmetry": 0.04, "isotope": "17O", "quadrupole_coupling_size_MHz": 5.89, "highest_NQR_line_MHz": 1.77}, "O2": {"Vzz_1e21_V_per_m2": 9.61, "asymmetry": 0.05, "isotope": "17O", "quadrupole_coupling_size_MHz": 5.95, "highest_NQR_line_MHz": 1.78}, "O3": {"Vzz_1e21_V_per_m2": 9.76, "asymmetry": 0.47, "isotope": "17O", "quadrupole_coupling_size_MHz": 6.04, "highest_NQR_line_MHz": 1.74}, "O4": {"Vzz_1e21_V_per_m2": 9.58, "asymmetry": 0.05, "isotope": "17O", "quadrupole_coupling_size_MHz": 5.93, "highest_NQR_line_MHz": 1.78}, "O5": {"Vzz_1e21_V_per_m2": 9.76, "asymmetry": 0.52, "isotope": "17O", "quadrupole_coupling_size_MHz": 6.04, "highest_NQR_line_MHz": 1.73}, "O6": {"Vzz_1e21_V_per_m2": 9.64, "asymmetry": 0.45, "isotope": "17O", "quadrupole_coupling_size_MHz": 5.97, "highest_NQR_line_MHz": 1.73}}}, "structure": {"cell": {"a": 14.497, "b": 8.703, "c": 8.419, "beta": 123.19}, "sites": [["Ti", "4c", 0.25, 0.25, 0], ["Ti", "8f", 0.1074, 0.2493, 0.1413], ["P", "4e", 0, 0.5427, 0.25], ["P", "8f", 0.1462, 0.1041, 0.5445], ["O", "8f", 0.0341, 0.146, 0.5053], ["O", "8f", 0.0565, 0.4454, 0.1784], ["O", "8f", 0.0914, 0.3506, 0.9047], ["O", "8f", 0.161, 0.1605, 0.3897], ["O", "8f", 0.167, 0.0715, 0.0595], ["O", "8f", 0.2315, 0.175, 0.7424]], "relaxed_in": "r²SCAN+U (U = 1.4 eV on Ti)", "starting_structure": "a calculated one from the Materials Project"}, "ground_state": {"method": "r²SCAN+U", "program": "dft", "energy_above_hull_meV_per_atom": 49, "magnetic_order": "ferromagnetic", "kind_of_order_is_decided_in_this_method": false}, "notes_on_the_results": {"notes": ["The remaining notes are on the crystal's structure and ground state.", "The crystal's relaxation began in space group R-3c with 36 atoms in the primitive cell, and didn't keep that symmetry.", "The crystal lies 49 meV per atom above another structure of this formula, a measured one (COD 8103856) in space group Cmcm.", "The magnetic order is undecided, since the lowest states are too close to rank with confidence.", "The electrons with a U may settle in several states, and this is the lowest that a search found in this cell."]}, "run_times": {"this_property": ["r²SCAN+U single point with electric field gradients (36 atoms, 108 k-points, spin-polarised): 97 s on 16 vCPUs (Intel Xeon)."]}}